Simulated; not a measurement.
{"formula": "Rb3Sc2InS6", "space_group": "C2/m", "property": "relaxed structure and formation energy", "method": {"name": "r²SCAN+rVV10", "program": "dft"}, "notes": ["A learned potential took the relaxation's first steps, and DFT finished it. No distortion of lower symmetry was looked for, except any that an order of spins or orbitals brings, so the crystal may be unstable against one.", "The hull is built from a list of measured and predicted phases of these elements, in the same method. Most of those were relaxed by a learned potential and then loosely by DFT, which in a few left the potential's cell as it was.", "In our tests the cohesive energies of 22 transition metals missed by 0.4 eV per atom on average, and a compound carries its elements' errors in proportion.", "A label such as Rb1 counts that element's sites, in the structure's order.", "The formation energy is relative to bcc Rb, hcp Sc (ferromagnetic in r²SCAN+rVV10, unlike the real metal; the moments lower that metal by about 40 meV per Sc atom), fcc In and orthorhombic S₈.", "Our list of phases has no other structure of this formula, so none was compared.", "The gap in r²SCAN+rVV10 is typically 20 to 30% too narrow, by our tests."], "structure": {"cell": {"a": 6.686, "b": 11.58, "c": 7.88, "beta": 106.42}, "sites": [["Rb", "2a", 0, 0, 0], ["Rb", "4g", 0, 0.3346, 0], ["Sc", "4h", 0, 0.1668, 0.5], ["In", "2d", 0, 0.5, 0.5], ["S", "4i", 0.2241, 0, 0.6855], ["S", "8j", 0.231, 0.3311, 0.6861]], "relaxed_in": "r²SCAN+rVV10", "before_relaxation": {"source": "a calculated one from the Alexandria database", "space_group": "C2/m", "cell": {"a": 6.768, "b": 11.723, "c": 7.947, "beta": 106.47}, "sites": [["Rb", "2a", 0, 0, 0], ["Rb", "4g", 0, 0.3346, 0], ["Sc", "4h", 0, 0.1668, 0.5], ["In", "2d", 0, 0.5, 0.5], ["S", "4i", 0.2222, 0, 0.6844], ["S", "8j", 0.2312, 0.3304, 0.6848]]}}, "values": {"formation_energy_eV_per_atom": -1.707, "energy_above_hull_meV_per_atom": 35, "cohesive_energy_eV_per_atom": 4.38, "band_gap_eV": 2.14, "gap_is_direct": false, "least_direct_gap_eV": 2.42, "density_g_per_cm3": 3.71, "volume_Å3_per_atom": 24.38, "magnetic_order": "none", "dimensions_of_bonding": 3, "is_polar": false, "nearest_neighbours_Å": {"Sc–S": 2.62, "In–S": 2.66, "Rb–S": 3.24}, "neighbours": {"Rb1": "6 S (2 at 3.24 and 4 at 3.27 Å)", "Rb2": "6 S (2 at 3.24, 2 at 3.26 and 2 at 3.27 Å)", "Sc": "6 S at 2.62 Å [ScS₆ octahedron, angles 85 to 94°]", "In": "6 S at 2.66 Å [InS₆ octahedron, angles 85 to 95°]", "S1": "2 Sc at 2.62 Å, 1 In at 2.66 Å and 3 Rb (1 at 3.24 and 2 at 3.26 Å)", "S2": "2 Sc at 2.62 Å, 1 In at 2.66 Å and 3 Rb (1 at 3.24 and 2 at 3.27 Å)"}, "shortest_distances_of_other_pairs_Å": {"Rb–Rb": 3.83, "Sc–Sc": 3.86, "Sc–In": 3.86}, "lowest_mixture_of_other_formulas": [{"formula": "RbScS2", "space_group": "R-3m", "share_of_atoms": 0.667, "formation_energy_eV_per_atom": -2.024}, {"formula": "RbInS2", "space_group": "C2/c", "share_of_atoms": 0.333, "formation_energy_eV_per_atom": -1.177, "structure_is_from": "the Materials Project"}], "energy_above_that_mixture_meV_per_atom": 35}, "notes_on_the_results": {"notes": ["Through its 6 S, Sc shares edges with 3 Sc and 3 In. Through its 6 S, In shares edges with 6 Sc. That count leaves out Rb.", "No moments survive from a start with parallel spins.", "The band gap is indirect, from Γ to a point near k = (0.67, 0, −0.07). The least direct gap lies at a point near k = (0.28, 1, 0.24). Here k is in the reciprocal axes of the conventional cell."], "on_the_method": {"known_error": "On compounds with a large volume per atom in our tests, it missed measured formation enthalpies by 0.06 eV per atom and volumes by 1.7% on average. Its competing phases and elements may have used any of our builds. Put on one zero, their energies agreed within 0.13 meV per atom in nine of ten, but about one magnetic run in fifty ended in another state."}}, "run_times": {"relaxation_and_ground_state": ["The learned potential PET-MAD, first guess at the structure, which DFT may not use (12 atoms): 12 s on 4 vCPUs (Intel Xeon).", "r²SCAN+rVV10 single point (12 atoms, 40 k-points, spin-polarised): 23 s on 4 vCPUs (Intel Xeon).", "r²SCAN+rVV10 single point (12 atoms, 180 k-points): 4 s on 16 vCPUs (AMD EPYC).", "r²SCAN+rVV10 relaxation (12 atoms, 40 k-points, 5 steps): 7 s on 16 vCPUs (Intel Xeon).", "r²SCAN+rVV10 single point with band energies, 2 runs (12 atoms, 32 k-points): 6 s (bands at 47 k-points) and 10 s (bands at 77 k-points) on 16 vCPUs (Intel Xeon).", "r²SCAN+rVV10 single point with band energies, 2 runs (12 atoms, 32 k-points): 8 s (bands at 17 k-points) and 15 s (bands at 10 k-points) on 4 vCPUs.", "Together these used 11 vCPU-minutes."]}}